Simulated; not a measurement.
{"formula": "NiPdF5", "space_group": "P-1", "property": "refractive index and optical absorption", "method": {"name": "r²SCAN+U by independent particles, moved to HSE06's gap, without excitons, local fields, phonons or spin–orbit coupling", "program": "dft", "known_error": "We have no test on magnets, and in our tests on 54 other crystals with direct gaps over 1.2 eV, it missed the refractive index measured below the gap by 3% on average."}, "notes": ["The onsets share the error of HSE06's gap. In our tests on 44 magnetic insulators of 3d metals, HSE06 missed the measured gap, mostly an edge of absorption, by 0.7 eV on average, and was usually too wide.", "Coordinates of k are in the reciprocal axes of the conventional cell.", "The remaining notes are on the crystal's structure and ground state.", "r²SCAN+U can choose the wrong magnetic order, or give one to a crystal that really has none."], "caution": "Some of these results are doubtful; see the notes after them.", "values": {"refractive_index_at_long_wavelengths": 1.95, "electronic_permittivity": 3.8, "refractive_index_at_589_nm": 2.18, "refractive_index_at_589_nm_by_polarisation": {"at 46° from a": 1.73, "at 33° from c": 1.85, "at 57° from c": 2.8}, "birefringence_at_long_wavelengths": 0.605, "birefringence_at_589_nm": 1.061, "onset_of_direct_absorption_at_1_per_μm_eV": 2.89, "onset_above_band_gap_eV": 0.25, "onset_of_direct_absorption_at_10_per_μm_eV": 2.89, "direct_absorption_at_589_nm_per_μm": 0, "efficiency_of_an_ideal_solar_cell_0.5_μm_thick_by_direct_absorption_percent": 5.3}, "structure": {"cell": {"a": 5.023, "b": 5.324, "c": 7.666, "alpha": 71.38, "beta": 74.77, "gamma": 80.6}, "sites": [["Ni", "2i", 0.0342, 0.389, 0.2162], ["Pd", "1a", 0, 0, 0], ["Pd", "1h", 0.5, 0.5, 0.5], ["F", "2i", 0.2019, 0.6561, 0.9607], ["F", "2i", 0.2047, 0.2811, 0.7443], ["F", "2i", 0.2153, 0.7848, 0.5456], ["F", "2i", 0.2329, 0.0699, 0.1415], ["F", "2i", 0.3293, 0.4365, 0.319]], "relaxed_in": "r²SCAN+U (U = 2.4 eV on Ni)", "starting_structure": "a calculated one from the Alexandria database"}, "ground_state": {"method": "r²SCAN+U", "program": "dft", "energy_above_hull_meV_per_atom": 83, "magnetic_order": "ferrimagnetic"}, "notes_on_the_results": {"notes": ["Every transition is moved up by 1.65 eV, which makes the least direct gap 2.89 eV, as in HSE06. The band gap in HSE06 is 2.65 eV, and without a phonon or the flip of a spin nothing is absorbed between the two.", "The transition across r²SCAN+U's least direct gap, at a point near k = (0.13, −0.37, 0.27), is allowed: its Kane energy 2|p|²/m is 1.41 eV, as a mean over polarisations.", "Some polarisation reaches 1 per μm at 2.89 eV, and at 3.40 eV all of them do, a spread of 0.51 eV. The first polarisation lies at 57° from c and the last at 32° from a, 88° apart.", "Up to 10 eV, the mean ε₂, smoothed by 0.1 eV, has peaks of 7.8 at 3.0 eV, 1.4 at 4.6 eV, 2.7 at 6.5 eV and 2.9 at 7.5 eV.", "Sunlight (AM1.5G) offers 4.5 mA/cm² above the band gap of 2.65 eV, of which a film 500 nm thick on a mirror, with no reflection at its front, absorbs 2.5 by direct transitions. With only the radiative loss of a perfect absorber with that gap, a film's efficiency would be 5.3%. That is as uncertain as the absorption near the edge.", "The shift exceeds the gap that it corrects, so the strength of the absorption near the edge is uncertain. Where that absorption is strong, the index is uncertain too, even at long wavelengths. In a magnet one shift for all transitions is crude, and those within an ion's own shell, which colour many such crystals, are missing.", "The remaining notes are on the crystal's structure and ground state.", "The crystal's relaxation moved far from the starting structure.", "The crystal's relaxation began in space group C2/c with 14 atoms in the primitive cell, and didn't keep that symmetry.", "The crystal has moments on Pd, which has no U, and in our tests on such compounds the gap in r²SCAN+U was typically a third of HSE06's."]}, "run_times": {"this_property": ["HSE06 single point with band energies (14 atoms, 45 k-points, bands at 8 k-points, spin-polarised): 52 s on 16 vCPUs (AMD EPYC).", "r²SCAN+U single point with independent-particle optics (14 atoms, 240 k-points, 60-point k-mesh for the optics, 135 bands, k·p interpolation between the k-points, spin-polarised): 61 s on 16 vCPUs (AMD EPYC).", "r²SCAN+U single point with independent-particle optics (14 atoms, 240 k-points, 1 k-point for the optics, 39 empty bands, spin-polarised): 94 s on 16 vCPUs (AMD EPYC).", "Together these used 55 vCPU-minutes."]}}